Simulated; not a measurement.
{"formula": "Sr2NF", "space_group": "Fd-3m", "property": "point defect", "of": {"defect": "N on F's site"}, "method": {"name": "HSE06 supercell at one k-point, with the atoms held where r²SCAN left them after a search in PBEsol, and corrected for its size", "program": "VASP 6.6.1, with our DFT code for the band gap and the permittivities, and pydefect 0.10.1 for the correction", "known_error": "This sort of defect wasn't checked systematically, but donors' levels deeper than 0.1 eV were 0.3 eV from measured ones on average, and anion vacancies' 0.5 eV; it binds localised holes less deeply than our study in r²SCAN, by up to 2 eV in the widest gaps."}, "notes": ["Charges from 0 to −2 were calculated, in a supercell of 64 atoms whose images lie 10.6 Å apart. There, at one mean-value k-point, away from Γ, VASP relaxed seven defect structures with PBEsol, and then, with r²SCAN, the best at each charge that the defect held. A relaxation stops, often at its first step in the second functional, once it is predicted to gain under 4 meV more in the first or 8 meV in the second, and that gain is counted. One that runs out of steps may have up to 50 meV left. The size correction (after Kumagai and Oba) uses a static permittivity of 21.", "Each charge's spin was chosen in PBEsol, at a k-point that splits degenerate levels, so a higher one may be the true one. Only the nearest neighbours are listed, so longer bonds may be left out.", "The remaining notes are on the crystal's structure and ground state.", "The gap in r²SCAN is typically 20 to 30% too narrow, by our tests."], "caution": "Some of these results are doubtful; see the notes after them.", "values": {"host_band_gap_eV": 2.45, "stable_charges": [0, -1, -2], "further_charges_may_be_stable": true, "transition_levels": [{"charges": "0/-1", "above_valence_band_eV": 0.63, "below_conduction_band_eV": 1.82}, {"charges": "-1/-2", "above_valence_band_eV": 1.22, "below_conduction_band_eV": 1.23}]}, "structure": {"origin_choice": 2, "cell": {"a": 10.644}, "sites": [["Sr", "32e", 0.2411, 0.2411, 0.2411], ["N", "16c", 0, 0, 0], ["F", "16d", 0.5, 0.5, 0.5]], "relaxed_in": "r²SCAN", "starting_structure": "a calculated one from the Open Quantum Materials Database"}, "ground_state": {"method": "r²SCAN", "program": "our DFT code", "energy_above_hull_meV_per_atom": 0, "magnetic_order": "none"}, "notes_on_the_results": {"notes": ["VASP then ran HSE06 on four of the defect's structures and on the perfect cell, with the atoms held. Those are the states that were stable in r²SCAN or might become so, and the hybrid hasn't tested any other charge. The valence-band top is the perfect cell's highest level, moved by r²SCAN's step from its k-point to the true top, and the gap of 2.4 eV is HSE06's by our DFT code.", "As the Fermi level rises through the gap, the defect's charge goes from 0 to −1, then −2. (0/−1) lies 0.63 eV above the valence-band top and 1.82 eV below the conduction-band bottom. (−1/−2) lies 1.22 eV above the valence-band top and 1.23 eV below the conduction-band bottom. No positive state was found to be stable in the gap.", "Counting from the valence-band top, the study from r²SCAN's energies, in the same gap, has (0/−1) unsettled at 0.24 eV; (−1/−2) at 1.31 eV. That study's energy at a charge of −1 isn't plain r²SCAN's, whose self-interaction tends to spread a carrier. The trapped hole's energy is taken from its orbital, as calculated in the same structure without that carrier.", "At a charge of −2, it has 6 Sr at 2.63 Å, where F had 6 Sr at 2.76 Å. At a charge of −1, with one unpaired electron and 78% of the atoms' spin on one N, it has 6 Sr at 2.68 Å, where F had 6 Sr at 2.76 Å. At a charge of 0, with two unpaired electrons and 79% of the atoms' spin on two N, it has 6 Sr at 2.65 to 2.69 Å, where F had 6 Sr at 2.76 Å.", "With self-interaction taken out, the study in r²SCAN traps a hole 1.31 eV from the valence-band top, at a charge of −1. Methods can differ by half an eV or more on such a carrier, even on one structure.", "No run was made at a positive charge, since the search stops where PBEsol shows no level of the defect's own for more holes, so such a state isn't ruled out.", "HSE06 often makes so wide a gap too narrow, by a few tenths of an eV or, in the widest, by over 2 eV, so levels may lie further from one edge or both than is given, and one just inside the true gap may be missed.", "Another form of this crystal is 2 meV per atom lower, so this one may be unstable to a distortion that this supercell can't hold."]}, "run_times": {"this_property": ["Our DFT code, r²SCAN single point (16 atoms, 3×3×3 k-mesh): 6 s on 4 vCPUs (AMD EPYC).", "Our DFT code, HSE06 single point with band energies (16 atoms, 3×3×3 k-mesh, bands at 2 k-points): 37 s on 16 vCPUs (AMD EPYC).", "Our DFT code, r²SCAN single point with band energies (16 atoms, 4×4×4 k-mesh, bands at 4 k-points): 9 s on 4 vCPUs (AMD EPYC).", "Our DFT code, r²SCAN DFPT Γ-point phonons, permittivity and Born charges with their ground state (16 atoms, 4×4×4 k-mesh, further k-points of its own for the field's response): 23 s on 16 vCPUs (AMD EPYC).", "pydefect, finite-size charge corrections, 13 runs: 2 to 9 s each on 4 vCPUs, summing to 52 s.", "Its runs, timed or not, include those on the perfect crystal, and the semilocal search for the defect's structures."]}}